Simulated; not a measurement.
{"formula": "Mn3PaO8", "space_group": "C2/m", "property": "relaxed structure and formation energy", "method": {"name": "r²SCAN+U (U = 1.7 eV on Mn)", "program": "dft", "known_error": "On oxides and halides with a U in our tests, it missed measured formation enthalpies by 0.03 eV per atom and volumes by 1% on average."}, "notes": ["A learned potential took the relaxation's first steps, and DFT finished it. No distortion of lower symmetry was looked for, except any that an order of spins or orbitals brings, so the crystal may be unstable against one.", "The values with spin–orbit coupling rest on a further run, with no atom moved and the spins started along c. All the others leave it out. With Pa to Cm we haven't tested the coupling's effect on the formation energy against measurement, and it can differ much between functionals and between programs.", "The hull is built from a list of measured and predicted phases of these elements, in the same method. Most of those were relaxed by a learned potential and then loosely by DFT, which in a few left the potential's cell as it was.", "The energies of the metals with a U, and of O₂, F₂ and Cl₂, each have a shift that is fitted to measured formation enthalpies.", "The states at the Fermi level are averaged over about 0.1 eV.", "A label such as Mn1 counts that element's sites, in the structure's order.", "The formation energy is relative to Mn's fitted energy, tetragonal Pa and O₂'s fitted energy.", "Our list of phases has no other structure of this formula, so none was compared.", "Few compounds of Pa have been made, so a missing competing phase is likelier than usual.", "Protactinium has no stable isotope, so this crystal is radioactive.", "r²SCAN+U can choose the wrong magnetic order, or give one to a crystal that really has none."], "caution": "Some of these results are doubtful; see the notes after them.", "structure": {"cell": {"a": 7.643, "b": 6.978, "c": 5.561, "beta": 106.26}, "sites": [["Mn", "2a", 0, 0, 0], ["Mn", "4f", 0.25, 0.25, 0.5], ["Pa", "2b", 0, 0.5, 0], ["O", "4i", 0.25, 0, 0.0437], ["O", "4i", 0.3075, 0, 0.5792], ["O", "8j", 0.0347, 0.2039, 0.2386]], "relaxed_in": "r²SCAN+U (U = 1.7 eV on Mn)", "before_relaxation": {"source": "a calculated one from the Alexandria database", "space_group": "C2/m", "cell": {"a": 7.737, "b": 7.103, "c": 5.643, "beta": 106.86}, "sites": [["Mn", "2a", 0, 0, 0], ["Mn", "4f", 0.25, 0.25, 0.5], ["Pa", "2b", 0, 0.5, 0], ["O", "4i", 0.2537, 0, 0.0586], ["O", "4i", 0.3021, 0, 0.5962], ["O", "8j", 0.0318, 0.2063, 0.2365]]}}, "values": {"formation_energy_eV_per_atom": -2.335, "energy_above_hull_meV_per_atom": 158, "band_gap_eV": 0.0, "states_at_fermi_level_per_eV_per_atom": 0.37, "unenhanced_sommerfeld_coefficient_mJ_per_K2_per_mol_of_atoms": 0.87, "density_g_per_cm3": 6.11, "volume_Å3_per_atom": 11.86, "magnetic_order": "ferromagnetic", "kind_of_order_is_decided_in_this_method": true, "net_moment_μB_per_formula_unit": 10.0, "formation_energy_with_spin_orbit_eV_per_atom": -2.344, "band_gap_with_spin_orbit_eV": 0.0, "states_at_fermi_level_with_spin_orbit_per_eV_per_atom": 0.36, "dimensions_of_bonding": 3, "is_polar": false, "nearest_neighbours_Å": {"Mn–O": 1.82, "Pa–O": 1.99}, "neighbours": {"Mn1": "6 O (2 at 1.86 and 4 at 1.91 Å) [MnO₆ octahedron, angles 84 to 96°]", "Mn2": "4 O (2 at 1.82 and 2 at 1.89 Å) [MnO₄ square, angles 83 to 97°]", "Pa": "8 O (2 at 1.99, 2 at 2.39 and 4 at 2.43 Å, the nearest two 180° apart)", "O1": "1 Mn at 1.86 Å and 1 Pa at 1.99 Å", "O2": "2 Mn at 1.82 Å (146° apart) and 1 Pa at 2.39 Å", "O3": "2 Mn at 1.89 and 1.91 Å (126° apart) and 1 Pa at 2.43 Å"}, "shortest_distances_of_other_pairs_Å": {"Mn–Mn": 3.38, "Mn–Pa": 3.38}, "lowest_mixture_of_other_formulas": [{"formula": "MnO2", "space_group": "P4_2/mnm", "share_of_atoms": 0.5, "formation_energy_eV_per_atom": -1.836, "structure_is_from": "the Materials Project"}, {"formula": "MnPaO4", "space_group": "P2/c", "share_of_atoms": 0.5, "formation_energy_eV_per_atom": -3.149, "structure_is_by_analogy": true}], "energy_above_that_mixture_meV_per_atom": 158}, "notes_on_the_results": {"notes": ["Through its 6 O, Mn1 shares edges with 2 Pa, and corners with 4 Mn (Mn–O–Mn 126°) and 2 Pa. Through its 4 O, Mn2 shares edges with 2 Pa, and corners with 4 Mn (Mn–O–Mn 126 to 146°). Through its 8 O, Pa shares edges with 6 Mn, and corners with 2 Mn.", "Occupations of the d shells' natural orbitals, out of 1 for each spin, with U = 1.7 eV on Mn: Mn1, majority 0.99, 0.98, 0.97, 0.52, 0.50 and minority 0.32, 0.31, 0.12, 0.11 × 2; Mn2, majority 0.99, 0.98, 0.97, 0.91, 0.50 and minority 0.29, 0.11, 0.09, 0.08, 0.07.", "The electrons with a U may settle in several states, and this is the lowest that a search found in this cell.", "Its Fermi level lies about 0.4 eV below a gap of about 1.6 eV, with 1 hole between them for every 12 atoms.", "The crystal comes out as a metal with its U, which suits insulators: a U favours moments, and an order of charges or orbitals that would open a gap can be missed."]}, "run_times": {"relaxation_and_ground_state": ["The learned potential PET-OMat, first guess at the structure, which DFT may not use (12 atoms): 7 s on 4 vCPUs (Intel Xeon).", "r²SCAN+U single point, 12 runs (12 atoms, spin-polarised): from 16 s (45 k-points, light settings) to 43 s (60 k-points) on 4 vCPUs (Intel Xeon), summing to 4.8 min.", "r²SCAN+U single point, 25 runs (spin-polarised): from 8 s (12 atoms, 180 k-points, light settings) to 3.9 min (48 atoms, 192 k-points) on 16 vCPUs, summing to 14 min.", "r²SCAN+U search for the lowest filling of the orbitals, 2 runs (12 atoms, 18 k-points, spin-polarised, light settings): 11 to 27 s each on 4 vCPUs (Intel Xeon).", "r²SCAN+U relaxation, 3 runs (spin-polarised): from 2.8 min (12 atoms, 294 k-points, 8 steps) to 14 min (48 atoms, 72 k-points, 8 steps) on 16 vCPUs (Intel Xeon), summing to 20 min.", "r²SCAN+U single point with band energies, 3 runs (12 atoms, 768 k-points, spin-polarised): from 51 s (bands at 447 k-points) to 79 s (bands at 25 k-points) on 16 vCPUs, summing to 3.2 min.", "r²SCAN+U single point with density of states (12 atoms, 147 k-points, 1,176-point k-mesh for the density of states, spin-polarised): 35 s on 16 vCPUs (Intel Xeon).", "r²SCAN+U+SOC single point with density of states (12 atoms, 147 k-points, 1,176-point k-mesh for the density of states): 3.1 min on 16 vCPUs (Intel Xeon).", "Together these used 11 vCPU-hours."]}}